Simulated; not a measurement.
{"formula": "CaSc2O4", "space_group": "Cmcm", "property": "Raman spectrum", "method": {"name": "harmonic modes at Γ, from force constants, Born charges and Raman tensors by perturbation theory in r²SCAN, with Placzek's formula for a powder's areas at 532 nm and 300 K, off resonance", "program": "The DFT code, with our own scripts for the modes, their symmetries and their areas", "known_error": "In our tests on 40 insulators, half of 110 measured Raman lines were met within 1.4%, and nine in ten within 7%; the line of largest area was the one that is measured strongest in 8 of 10 crystals (whose spectra we took from memory), and no efficiency was set against a measured one."}, "notes": ["Strongest means of largest area. Widths aren't calculated, and a narrow line may stand taller.", "Only a few kinds of bond are examined in naming a mode's motion, so it may also stretch others.", "The remaining notes are on the crystal's structure and ground state.", "The gap in r²SCAN is typically 20 to 30% too narrow, by our tests."], "caution": "Some of these results are doubtful; see the notes after them.", "values": {"lines_allowed_by_symmetry": 18, "strongest_line_cm-1": 361, "strongest_line_percent_of_area": 21, "strongest_line_efficiency_1e-9_per_cm_per_sr": 58, "total_efficiency_1e-9_per_cm_per_sr": 280, "lines": [{"frequency_cm-1": 144, "symmetry": "B1g", "area_percent_of_strongest": 9, "kinetic_energy_and_motion": "Ca 63%, Sc 20%, O 16%"}, {"frequency_cm-1": 166, "symmetry": "B2g", "area_percent_of_strongest": 38, "kinetic_energy_and_motion": "Sc 97%"}, {"frequency_cm-1": 174, "symmetry": "B1g", "area_percent_of_strongest": 5, "kinetic_energy_and_motion": "Sc 77%, Ca 21%"}, {"frequency_cm-1": 188, "symmetry": "Ag", "area_percent_of_strongest": 10, "kinetic_energy_and_motion": "Ca 66%, Sc 18%, O 16%"}, {"frequency_cm-1": 210, "symmetry": "B3g", "area_percent_of_strongest": 8, "kinetic_energy_and_motion": "Ca 90%"}, {"frequency_cm-1": 252, "symmetry": "B3g", "area_percent_of_strongest": 18, "kinetic_energy_and_motion": "Sc 81%"}, {"frequency_cm-1": 329, "symmetry": "Ag", "area_percent_of_strongest": 53, "kinetic_energy_and_motion": "Sc 90%"}, {"frequency_cm-1": 336, "symmetry": "B1g", "area_percent_of_strongest": 35, "kinetic_energy_and_motion": "O 84%, Ca 16%"}, {"frequency_cm-1": 361, "symmetry": "Ag", "area_percent_of_strongest": 100, "kinetic_energy_and_motion": "O 63%, Ca 25%"}, {"frequency_cm-1": 364, "symmetry": "B3g", "area_percent_of_strongest": 4, "kinetic_energy_and_motion": "O 53%, Sc 47%"}, {"frequency_cm-1": 404, "symmetry": "B2g", "area_percent_of_strongest": 23, "kinetic_energy_and_motion": "O 97%; stretches Sc–O"}, {"frequency_cm-1": 409, "symmetry": "B1g", "area_percent_of_strongest": 44, "kinetic_energy_and_motion": "O 97%; stretches Sc–O"}, {"frequency_cm-1": 430, "symmetry": "B3g", "area_percent_of_strongest": 3, "kinetic_energy_and_motion": "O 62%, Sc 38%"}, {"frequency_cm-1": 455, "symmetry": "B3g", "area_percent_of_strongest": 8, "kinetic_energy_and_motion": "O 85%, Sc 15%; stretches Sc–O"}, {"frequency_cm-1": 456, "symmetry": "Ag", "area_percent_of_strongest": 14, "kinetic_energy_and_motion": "O 77%, Sc 19%"}, {"frequency_cm-1": 474, "symmetry": "Ag", "area_percent_of_strongest": 21, "kinetic_energy_and_motion": "Sc 56%, O 41%"}, {"frequency_cm-1": 543, "symmetry": "Ag", "area_percent_of_strongest": 85, "kinetic_energy_and_motion": "O 94%"}, {"frequency_cm-1": 681, "symmetry": "B3g", "area_percent_of_strongest": "<1", "kinetic_energy_and_motion": "O 85%; stretches Sc–O"}], "optical_modes_by_where_symmetry_allows_them": {"Raman": "6Ag + 4B1g + 2B2g + 6B3g", "infrared": "7B1u + 7B2u + 4B3u", "neither Raman nor infrared": "3Au"}, "mean_electronic_permittivity": 4.21}, "structure": {"cell": {"a": 3.111, "b": 10.277, "c": 10.363}, "sites": [["Ca", "4c", 0, 0.1121, 0.25], ["Sc", "8f", 0, 0.3663, 0.0724], ["O", "4a", 0, 0, 0], ["O", "4c", 0, 0.4505, 0.25], ["O", "8f", 0, 0.2657, 0.61]], "relaxed_in": "r²SCAN", "starting_structure": "a calculated one from the Alexandria database"}, "ground_state": {"method": "r²SCAN", "program": "dft", "energy_above_hull_meV_per_atom": 16, "magnetic_order": "none"}, "notes_on_the_results": {"notes": ["The line at 543 cm⁻¹ is 85% as strong as the strongest, so a small error could make them change places.", "In the vibration at 361 cm⁻¹, with the largest move of an atom taken as 0.1 Å, the first-order changes of length include −0.04 to +0.05 Å for Sc–O (2.03 to 2.21 Å long, and changing most at 2.15) and −0.12 to +0.08 Å for Ca–O (2.28 to 2.47 Å long, and changing most at 2.28).", "For the three strongest lines, the sites with at least 15% of the kinetic energy are: O3 (42%), Ca (25%) and O2 (22%) in the Ag line at 361 cm⁻¹; O3 (87%) in the Ag line at 543 cm⁻¹; Sc (90%) in the Ag line at 329 cm⁻¹. An element's sites are numbered in the structure's order.", "A separate calculation of its harmonic spectrum, by frozen waves, found no imaginary mode at its own wavevectors.", "The remaining notes are on the crystal's structure and ground state.", "The crystal lies 16 meV per atom above another structure of this formula, a measured one (COD 1528585) in space group Pnma."]}, "run_times": {"this_property": ["r²SCAN DFPT Γ-point phonons, permittivity and Born charges with their ground state (14 atoms, 80 k-points, further k-points of its own for the field's response): 26 s on 16 vCPUs (AMD EPYC).", "r²SCAN DFPT Raman tensors and χ⁽²⁾ with their ground state (14 atoms, 50 k-points, 147-point k-mesh for the density and further k-points of its own for the field's response): 28 s on 16 vCPUs (AMD EPYC).", "Together these used 14 vCPU-minutes."]}}